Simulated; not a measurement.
{"formula": "RbGaCl4", "space_group": "Pnma", "property": "effective masses", "method": {"name": "r²SCAN+rVV10 without spin–orbit coupling or phonons, as the bare bands' conductivity masses, averaged over each edge's carriers at 300 K", "program": "The DFT code and BoltzTraP2 26.3.1", "known_error": "We have no test on bands as narrow as its holes', whose masses depend strongly on the functional, and whose real carriers often hop as small polarons, while in our tests the electrons' masses of 12 semiconductors were 8% off HSE06's."}, "notes": ["A carrier's mass is the harmonic mean over directions.", "The distance to the next band is the least at one k-point, among the states within 0.1 eV of the edge.", "The remaining notes are on the crystal's structure and ground state.", "The gap of a halide in r²SCAN+rVV10 is typically 25 to 35% too narrow, by our tests."], "values": {"electron_mass_mₑ": 0.6, "electron_masses_by_direction_mₑ": {"along b": 0.46, "along c": 0.61, "along a": 0.84}, "electron_density_of_states_mass_mₑ": 0.59, "effective_density_of_conduction_states_at_300_K_per_cm3": 1.1e+19, "conduction_bottom_at": "Γ", "distance_to_the_next_conduction_band_eV": 0.18, "hole_mass_mₑ": 5.3, "hole_masses_by_direction_mₑ": {"along b": 2.0, "along c": 30, "along a": 42}, "hole_density_of_states_mass_mₑ": 9.2, "effective_density_of_valence_states_at_300_K_per_cm3": 7.1e+20, "valence_top_at": "Γ", "distance_to_the_next_valence_band_eV": 0.0}, "structure": {"cell": {"a": 10.961, "b": 6.985, "c": 9.237}, "sites": [["Rb", "4c", 0.1835, 0.25, 0.181], ["Ga", "4c", 0.0696, 0.25, 0.6892], ["Cl", "4c", 0.2321, 0.25, 0.5541], ["Cl", "4c", 0.4012, 0.25, 0.9349], ["Cl", "8d", 0.077, -0.0008, 0.8298]], "relaxed_in": "r²SCAN+rVV10", "starting_structure": "a measured one from the Crystallography Open Database"}, "ground_state": {"method": "r²SCAN+rVV10", "program": "dft", "energy_above_hull_meV_per_atom": 0, "magnetic_order": "none"}, "run_times": {"this_property": ["r²SCAN+rVV10 single point with band energies, 5 runs (24 atoms, 16 k-points): from 13 s (bands at 24 k-points) to 52 s (bands at 320 k-points) on 16 vCPUs (AMD EPYC), summing to 3.1 min.", "BoltzTraP2, band interpolation and Boltzmann transport (24 atoms, 18 bands, 225 irreducible k-points): 4 s on 4 vCPUs (AMD EPYC).", "Together these used 50 vCPU-minutes."]}}